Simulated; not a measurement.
{"material": "amorphous Nb₀.₆Si₀.₄O₁.₉₇N₀.₂₂ on GaN", "family": "amorphous insulators on GaN and silicon carbide", "design": {"channel": "GaN", "host": "Nb", "guest": "Si", "share": 0.4, "nitrogen": 0.1}, "what": "one periodic stack of amorphous Nb₀.₆Si₀.₄O₁.₉₇N₀.₂₂ and GaN(0001), with two interfaces", "formula": "Ga120Nb21H18N129O76Si14", "method": "Quenched from the melt with the learned potential PET-MAD, and partly relaxed in r²SCAN with the channel's inner planes held. The barriers use this stack's line-up, HSE06 edges for the channel, and dielectric-dependent PBE0 edges for the vibrating glass. The channel is two mirrored halves, whose backs are capped with hydrogen and face each other across a gap.", "check_against_measurements": {"summary": "Barriers for holes were compared with 18 photoemission values from three groups, mostly of simple oxides on GaN. A change of insulator within one group's values was 0.63 eV off, against 1.03 eV for predicting no change, but among the metal oxides alone it was hardly better than predicting no change. Barriers for electrons failed the same check (1.6 eV off, no better than no change), and oxynitrides, the interface's own dipole and the other properties are unchecked.", "properties": {"barrier for holes": {"bar": "missed, with an error in a change of 0.63 eV, where 0.5 was allowed and predicting no change gives 1.03", "least_change_taken_as_resolved": "0.65 eV"}}, "failed": {"barrier for electrons": "an error in a change of 1.63 eV, against a bar of 0.50 and 1.60 for predicting no change"}}, "known_limit": "Against 12 measured cases on GaN and SiC, ten of this method's conduction edges were within about 0.8 eV, as often high as low. MgO's was about 3 eV too low, and that of an oxide of Al and Ti 1.5 eV too high. So a change in the barrier for electrons between insulators was no better than predicting none.", "caveats": ["By our own rule, a cell is partly crystallised if its cations' strongest Bragg peak is over half a perfect crystal's. Glassy ones have 0.15 to 0.4 of it, and some lie between.", "The hybrid's gaps of these glasses can miss those of real films by about 2 eV either way. Silica's is 9.9 eV against a measured 8.9 (Afanas'ev and Stesmans, 2000), and MgO's barriers on GaN are 2.3 eV for holes and 0.1 for electrons, against a measured 1.2 and 2.8 (Supardan and colleagues, 2019)."], "quench_ps": 13.8, "partly_crystallised": false, "strongest_bragg_peak_of_the_cations": 0.209, "barriers_ev": {"electrons": 0.992, "holes": 1.153}, "r2scan_gap_at_one_k_point_ev": 2.34, "largest_force_left_ev_angstrom": 0.47, "structure_from_learned_potential": {"lattice_angstrom": [[9.567, 5.524, 0.0], [-9.567, 5.524, 0.0], [0.0, 0.0, 47.022]], "sites_fractional": [["Ga", 0.007, 0.5032, 0.5956], ["Ga", 0.1727, 0.8356, 0.5953], ["Ga", 0.0027, 0.0005, 0.5964], ["Ga", 0.168, 0.3335, 0.5971], ["Ga", 0.3378, 0.6671, 0.5998], ["Ga", 0.3364, 0.1656, 0.5952], ["Ga", 0.489, 0.4911, 0.5942], ["Ga", 0.6716, 0.8345, 0.5944], ["Ga", 0.5038, 0.9988, 0.5967], ["Ga", 0.6695, 0.3364, 0.5965], ["Ga", 0.8381, 0.6666, 0.5972], ["Ga", 0.8349, 0.1652, 0.5954], ["N", 0.1747, 0.6699, 0.583], ["N", 0.3391, 0.0011, 0.582], ["N", 0.1708, 0.1671, 0.5831], ["N", 0.3285, 0.5007, 0.5822], ["N", 0.5032, 0.8325, 0.5832], ["N", 0.5029, 0.3312, 0.5816], ["N", 0.6648, 0.6607, 0.5845], ["N", 0.8367, 1.0, 0.5814], ["N", 0.6689, 0.1685, 0.5838], ["N", 0.8369, 0.5009, 0.5833], ["N", 0.0031, 0.8341, 0.5831], ["N", 0.9994, 0.3339, 0.5826], ["Ga", 0.1687, 0.6672, 0.5416], ["Ga", 0.3343, 0.0002, 0.541], ["Ga", 0.1673, 0.1671, 0.5415], ["Ga", 0.3317, 0.5004, 0.5413], ["Ga", 0.4993, 0.8325, 0.5417], ["Ga", 0.5003, 0.3325, 0.5407], ["Ga", 0.6667, 0.6657, 0.5417], ["Ga", 0.8342, 0.0004, 0.5406], ["Ga", 0.6668, 0.1668, 0.5417], ["Ga", 0.8338, 0.5, 0.5415], ["Ga", 0.0006, 0.8338, 0.5415], ["Ga", 0.0001, 0.3335, 0.5414], ["N", 0.0, 0.5, 0.5278], ["N", 0.1667, 0.8333, 0.5278], ["N", 0.0, 0.0, 0.5278], ["N", 0.1667, 0.3333, 0.5278], ["N", 0.3333, 0.6667, 0.5278], ["N", 0.3333, 0.1667, 0.5278], ["N", 0.5, 0.5, 0.5278], ["N", 0.6667, 0.8333, 0.5278], ["N", 0.5, 0.0, 0.5278], ["N", 0.6667, 0.3333, 0.5278], ["N", 0.8333, 0.6667, 0.5278], ["N", 0.8333, 0.1667, 0.5278], ["Ga", 0.0, 0.5, 0.4862], ["Ga", 0.1667, 0.8333, 0.4862], ["Ga", 0.0, 0.0, 0.4862], ["Ga", 0.1667, 0.3333, 0.4862], ["Ga", 0.3333, 0.6667, 0.4862], ["Ga", 0.3333, 0.1667, 0.4862], ["Ga", 0.5, 0.5, 0.4862], ["Ga", 0.6667, 0.8333, 0.4862], ["Ga", 0.5, 0.0, 0.4862], ["Ga", 0.6667, 0.3333, 0.4862], ["Ga", 0.8333, 0.6667, 0.4862], ["Ga", 0.8333, 0.1667, 0.4862], ["N", 0.1667, 0.6667, 0.4726], ["N", 0.3333, 1.0, 0.4726], ["N", 0.1667, 0.1667, 0.4726], ["N", 0.3333, 0.5, 0.4726], ["N", 0.5, 0.8333, 0.4726], ["N", 0.5, 0.3333, 0.4726], ["N", 0.6667, 0.6667, 0.4726], ["N", 0.8333, 1.0, 0.4726], ["N", 0.6667, 0.1667, 0.4726], ["N", 0.8333, 0.5, 0.4726], ["N", 0.0, 0.8333, 0.4726], ["N", 1.0, 0.3333, 0.4726], ["Ga", 0.1667, 0.6667, 0.431], ["Ga", 0.3333, 1.0, 0.431], ["Ga", 0.1667, 0.1667, 0.431], ["Ga", 0.3333, 0.5, 0.431], ["Ga", 0.5, 0.8333, 0.431], ["Ga", 0.5, 0.3333, 0.431], ["Ga", 0.6667, 0.6667, 0.431], ["Ga", 0.8333, 1.0, 0.431], ["Ga", 0.6667, 0.1667, 0.431], ["Ga", 0.8333, 0.5, 0.431], ["Ga", 0.0, 0.8333, 0.431], ["Ga", 1.0, 0.3333, 0.431], ["N", 0.0, 0.5, 0.4174], ["N", 0.1667, 0.8333, 0.4174], ["N", 0.0, 0.0, 0.4174], ["N", 0.1667, 0.3333, 0.4174], ["N", 0.3333, 0.6667, 0.4174], ["N", 0.3333, 0.1667, 0.4174], ["N", 0.5, 0.5, 0.4174], ["N", 0.6667, 0.8333, 0.4174], ["N", 0.5, 0.0, 0.4174], ["N", 0.6667, 0.3333, 0.4174], ["N", 0.8333, 0.6667, 0.4174], ["N", 0.8333, 0.1667, 0.4174], ["Ga", 0.0, 0.5, 0.3758], ["Ga", 0.1667, 0.8333, 0.3758], ["Ga", 0.0, 0.0, 0.3758], ["Ga", 0.1667, 0.3333, 0.3758], ["Ga", 0.3333, 0.6667, 0.3758], ["Ga", 0.3333, 0.1667, 0.3758], ["Ga", 0.5, 0.5, 0.3758], ["Ga", 0.6667, 0.8333, 0.3758], ["Ga", 0.5, 0.0, 0.3758], ["Ga", 0.6667, 0.3333, 0.3758], ["Ga", 0.8333, 0.6667, 0.3758], ["Ga", 0.8333, 0.1667, 0.3758], ["N", 0.1667, 0.6667, 0.3621], ["N", 0.3333, 1.0, 0.3621], ["N", 0.1667, 0.1667, 0.3621], ["N", 0.3333, 0.5, 0.3621], ["N", 0.5, 0.8333, 0.3621], ["N", 0.5, 0.3333, 0.3621], ["N", 0.6667, 0.6667, 0.3621], ["N", 0.8333, 1.0, 0.3621], ["N", 0.6667, 0.1667, 0.3621], ["N", 0.8333, 0.5, 0.3621], ["N", 0.0, 0.8333, 0.3621], ["N", 1.0, 0.3333, 0.3621], ["H", 0.3333, 1.0, 0.3405], ["H", 0.1667, 0.1667, 0.3405], ["H", 0.3333, 0.5, 0.3405], ["H", 0.5, 0.8333, 0.3405], ["H", 0.6667, 0.6667, 0.3405], ["H", 0.6667, 0.1667, 0.3405], ["H", 0.8333, 0.5, 0.3405], ["H", 0.0, 0.8333, 0.3405], ["H", 1.0, 0.3333, 0.3405], ["Ga", 0.0011, 0.508, 0.9984], ["Ga", 0.1633, 0.841, 0.0006], ["Ga", 0.9966, 0.0109, 0.9979], ["Ga", 0.1802, 0.3434, 0.9985], ["Ga", 0.328, 0.6781, 0.9976], ["Ga", 0.34, 0.1782, 0.0046], ["Ga", 0.5026, 0.5146, 0.0034], ["Ga", 0.6664, 0.8428, 0.0015], ["Ga", 0.504, 0.0073, 0.9997], ["Ga", 0.6598, 0.3349, 0.0002], ["Ga", 0.8329, 0.6749, 0.9986], ["Ga", 0.835, 0.1774, 0.001], ["N", 0.1635, 0.6747, 0.0142], ["N", 0.3358, 0.0078, 0.0127], ["N", 0.1682, 0.1713, 0.0131], ["N", 0.3347, 0.5149, 0.0135], ["N", 0.4963, 0.8379, 0.0134], ["N", 0.4994, 0.3464, 0.0157], ["N", 0.6702, 0.6765, 0.0151], ["N", 0.8333, 0.0095, 0.0141], ["N", 0.6664, 0.1729, 0.0144], ["N", 0.8297, 0.5034, 0.0117], ["N", 0.9971, 0.8438, 0.0126], ["N", 0.0102, 0.3438, 0.012], ["Ga", 0.1666, 0.6671, 0.055], ["Ga", 0.3338, 0.9998, 0.0554], ["Ga", 0.1654, 0.1669, 0.0552], ["Ga", 0.3328, 0.5024, 0.0551], ["Ga", 0.4988, 0.8328, 0.0549], ["Ga", 0.5009, 0.3354, 0.0566], ["Ga", 0.6681, 0.6683, 0.0559], ["Ga", 0.8336, 0.001, 0.0553], ["Ga", 0.6666, 0.167, 0.0554], ["Ga", 0.8333, 0.5007, 0.0543], ["Ga", 0.9991, 0.8348, 0.0546], ["Ga", 0.0022, 0.3356, 0.0544], ["N", 0.0, 0.5, 0.0688], ["N", 0.1667, 0.8333, 0.0688], ["N", 0.0, 0.0, 0.0688], ["N", 0.1667, 0.3333, 0.0688], ["N", 0.3333, 0.6667, 0.0688], ["N", 0.3333, 0.1667, 0.0688], ["N", 0.5, 0.5, 0.0688], ["N", 0.6667, 0.8333, 0.0688], ["N", 0.5, 0.0, 0.0688], ["N", 0.6667, 0.3333, 0.0688], ["N", 0.8333, 0.6667, 0.0688], ["N", 0.8333, 0.1667, 0.0688], ["Ga", 0.0, 0.5, 0.1105], ["Ga", 0.1667, 0.8333, 0.1105], ["Ga", 0.0, 0.0, 0.1105], ["Ga", 0.1667, 0.3333, 0.1105], ["Ga", 0.3333, 0.6667, 0.1105], ["Ga", 0.3333, 0.1667, 0.1105], ["Ga", 0.5, 0.5, 0.1105], ["Ga", 0.6667, 0.8333, 0.1105], ["Ga", 0.5, 0.0, 0.1105], ["Ga", 0.6667, 0.3333, 0.1105], ["Ga", 0.8333, 0.6667, 0.1105], ["Ga", 0.8333, 0.1667, 0.1105], ["N", 0.1667, 0.6667, 0.1241], ["N", 0.3333, 1.0, 0.1241], ["N", 0.1667, 0.1667, 0.1241], ["N", 0.3333, 0.5, 0.1241], ["N", 0.5, 0.8333, 0.1241], ["N", 0.5, 0.3333, 0.1241], ["N", 0.6667, 0.6667, 0.1241], ["N", 0.8333, 1.0, 0.1241], ["N", 0.6667, 0.1667, 0.1241], ["N", 0.8333, 0.5, 0.1241], ["N", 0.0, 0.8333, 0.1241], ["N", 1.0, 0.3333, 0.1241], ["Ga", 0.1667, 0.6667, 0.1657], ["Ga", 0.3333, 1.0, 0.1657], ["Ga", 0.1667, 0.1667, 0.1657], ["Ga", 0.3333, 0.5, 0.1657], ["Ga", 0.5, 0.8333, 0.1657], ["Ga", 0.5, 0.3333, 0.1657], ["Ga", 0.6667, 0.6667, 0.1657], ["Ga", 0.8333, 1.0, 0.1657], ["Ga", 0.6667, 0.1667, 0.1657], ["Ga", 0.8333, 0.5, 0.1657], ["Ga", 0.0, 0.8333, 0.1657], ["Ga", 1.0, 0.3333, 0.1657], ["N", 0.0, 0.5, 0.1793], ["N", 0.1667, 0.8333, 0.1793], ["N", 0.0, 0.0, 0.1793], ["N", 0.1667, 0.3333, 0.1793], ["N", 0.3333, 0.6667, 0.1793], ["N", 0.3333, 0.1667, 0.1793], ["N", 0.5, 0.5, 0.1793], ["N", 0.6667, 0.8333, 0.1793], ["N", 0.5, 0.0, 0.1793], ["N", 0.6667, 0.3333, 0.1793], ["N", 0.8333, 0.6667, 0.1793], ["N", 0.8333, 0.1667, 0.1793], ["Ga", 0.0, 0.5, 0.2209], ["Ga", 0.1667, 0.8333, 0.2209], ["Ga", 0.0, 0.0, 0.2209], ["Ga", 0.1667, 0.3333, 0.2209], ["Ga", 0.3333, 0.6667, 0.2209], ["Ga", 0.3333, 0.1667, 0.2209], ["Ga", 0.5, 0.5, 0.2209], ["Ga", 0.6667, 0.8333, 0.2209], ["Ga", 0.5, 0.0, 0.2209], ["Ga", 0.6667, 0.3333, 0.2209], ["Ga", 0.8333, 0.6667, 0.2209], ["Ga", 0.8333, 0.1667, 0.2209], ["N", 0.1667, 0.6667, 0.2345], ["N", 0.3333, 1.0, 0.2345], ["N", 0.1667, 0.1667, 0.2345], ["N", 0.3333, 0.5, 0.2345], ["N", 0.5, 0.8333, 0.2345], ["N", 0.5, 0.3333, 0.2345], ["N", 0.6667, 0.6667, 0.2345], ["N", 0.8333, 1.0, 0.2345], ["N", 0.6667, 0.1667, 0.2345], ["N", 0.8333, 0.5, 0.2345], ["N", 0.0, 0.8333, 0.2345], ["N", 1.0, 0.3333, 0.2345], ["H", 0.3333, 1.0, 0.2562], ["H", 0.1667, 0.1667, 0.2562], ["H", 0.3333, 0.5, 0.2562], ["H", 0.5, 0.8333, 0.2562], ["H", 0.6667, 0.6667, 0.2562], ["H", 0.6667, 0.1667, 0.2562], ["H", 0.8333, 0.5, 0.2562], ["H", 0.0, 0.8333, 0.2562], ["H", 1.0, 0.3333, 0.2562], ["N", 0.8644, 0.6894, 0.6379], ["O", 0.1958, 0.2125, 0.7823], ["O", 0.4821, 0.4087, 0.8635], ["O", 0.5233, 0.5566, 0.7205], ["O", 0.3643, 0.1417, 0.6359], ["O", 0.6885, 0.4144, 0.837], ["O", 0.1312, 0.8057, 0.838], ["O", 0.7208, 0.4443, 0.9295], ["O", 0.5193, 0.8358, 0.906], ["Si", 0.5019, 0.684, 0.9016], ["Nb", 0.9324, 0.1618, 0.9356], ["O", 0.2034, 0.8619, 0.6344], ["O", 0.1867, 0.3876, 0.875], ["O", 0.1805, 0.6022, 0.8966], ["O", 0.1472, 0.8416, 0.9616], ["Nb", 0.8034, 0.2946, 0.8534], ["O", 0.2728, 0.4196, 0.816], ["Nb", 0.2934, 0.3414, 0.8507], ["Si", 0.9884, 0.1576, 0.6461], ["O", 0.8276, 0.7787, 0.6934], ["N", 0.4964, 0.9895, 0.6379], ["O", 0.451, 0.9263, 0.7991], ["Nb", 0.8081, 0.0568, 0.8766], ["Si", 0.8762, 0.7427, 0.7657], ["Nb", 0.4917, 0.3416, 0.653], ["O", 0.5281, 0.5524, 0.9625], ["N", 0.2519, 0.4795, 0.7609], ["O", 0.2425, 0.9805, 0.7853], ["O", 0.862, 0.2452, 0.7367], ["Si", 0.3924, 0.439, 0.9421], ["O", 0.9041, 0.6614, 0.7383], ["Nb", 0.1729, 0.0619, 0.759], ["O", 0.4428, 0.3194, 0.6902], ["O", 0.5777, 0.5596, 0.6614], ["Si", 0.832, 0.5227, 0.904], ["O", 0.9891, 0.9051, 0.7676], ["O", 0.1101, 0.7688, 0.6871], ["O", 0.4464, 0.3434, 0.9268], ["Nb", 0.5139, 0.3813, 0.7324], ["N", 0.3641, 0.5346, 0.9168], ["O", 0.708, 0.0308, 0.7806], ["O", 0.4986, 0.6706, 0.8666], ["Nb", 0.4221, 0.6164, 0.6723], ["O", 0.7182, 0.0889, 0.6873], ["O", 0.7427, 0.8905, 0.8548], ["Si", 0.6448, 0.5101, 0.8561], ["O", 0.8274, 0.4021, 0.7659], ["O", 0.839, 0.2086, 0.9628], ["O", 0.2766, 0.6935, 0.8342], ["Nb", 0.1455, 0.7037, 0.9394], ["O", 0.5886, 0.4302, 0.7721], ["Nb", 0.2537, 0.8325, 0.8049], ["O", 0.0173, 0.2922, 0.7888], ["O", 0.7482, 0.0844, 0.915], ["Si", 0.1917, 0.3559, 0.7862], ["O", 0.6402, 0.6895, 0.9161], ["Si", 0.3466, 0.9896, 0.6483], ["O", 0.878, 0.5033, 0.6855], ["Nb", 0.1317, 0.654, 0.8577], ["O", 0.0316, 0.5486, 0.6341], ["O", 0.0741, 0.3503, 0.925], ["O", 0.9888, 0.5057, 0.8415], ["O", 0.302, 0.8219, 0.7263], ["Si", 0.5589, 0.8802, 0.7865], ["O", 0.54, 0.1736, 0.9147], ["Nb", 0.4979, 0.9851, 0.9227], ["O", 0.6668, 0.8319, 0.9628], ["O", 0.0117, 0.5506, 0.9603], ["N", 0.9184, 0.2179, 0.8534], ["O", 0.2669, 0.3494, 0.9637], ["Nb", 0.7363, 0.458, 0.7962], ["O", 0.065, 0.5355, 0.7298], ["Nb", 0.9061, 0.1213, 0.7165], ["O", 0.9868, 0.654, 0.9096], ["O", 0.7052, 0.858, 0.6342], ["O", 0.6707, 0.3753, 0.7218], ["O", 0.3634, 0.2168, 0.743], ["O", 0.5764, 0.7886, 0.8113], ["O", 0.1946, 0.7016, 0.7777], ["O", 0.77, 0.9455, 0.7263], ["Nb", 0.8357, 0.2277, 0.7785], ["O", 0.395, 0.3933, 0.6281], ["Nb", 0.7457, 0.7381, 0.6604], ["O", 0.8417, 0.3965, 0.8882], ["Nb", 0.8832, 0.4928, 0.727], ["N", 0.8626, 0.6404, 0.7934], ["O", 0.9899, 0.1626, 0.6801], ["Nb", 0.9891, 0.6451, 0.66], ["N", 0.4975, 0.7797, 0.7553], ["O", 0.5082, 0.9879, 0.961], ["O", 0.3104, 0.8827, 0.9163], ["O", 0.6636, 0.1197, 0.8659], ["Nb", 0.6402, 0.9709, 0.659], ["Nb", 0.2652, 0.6309, 0.742], ["O", 0.2881, 0.6856, 0.9591], ["O", 0.6513, 0.3568, 0.636], ["Si", 0.6751, 0.7022, 0.9499], ["Si", 0.2362, 0.8898, 0.7069], ["O", 0.5555, 0.2649, 0.9676], ["O", 0.7264, 0.7291, 0.7582], ["N", 0.582, 0.7955, 0.6837], ["N", 0.3682, 0.6535, 0.639], ["O", 0.9984, 0.0235, 0.635], ["O", 0.8309, 0.133, 0.6352], ["O", 0.1101, 0.3027, 0.6339], ["O", 0.6609, 0.6324, 0.8345], ["O", 0.3442, 0.9951, 0.6823], ["O", 0.7545, 0.575, 0.8815], ["O", 0.8075, 0.6928, 0.9604], ["Si", 0.6165, 0.7487, 0.8416], ["Si", 0.5689, 0.3059, 0.9343], ["O", 0.2163, 0.1652, 0.8461], ["O", 0.9573, 0.0795, 0.8996], ["O", 0.1745, 0.9725, 0.724], ["O", 0.3001, 0.5933, 0.7028], ["Si", 0.1955, 0.4653, 0.9046], ["Nb", 0.6176, 0.7559, 0.7308], ["O", 0.7617, 0.2788, 0.8096], ["O", 0.0515, 0.1323, 0.7356], ["O", 0.9918, 0.0725, 0.9609]]}, "structure_after_r2scan": {"lattice_angstrom": [[9.567, 5.524, 0.0], [-9.567, 5.524, 0.0], [0.0, 0.0, 47.022]], "sites_fractional": [["Ga", 0.0045, 0.5004, 0.5962], ["Ga", 0.169, 0.8326, 0.5956], ["Ga", 0.0012, 0.9983, 0.5973], ["Ga", 0.165, 0.3293, 0.598], ["Ga", 0.3402, 0.6662, 0.6001], ["Ga", 0.3344, 0.1596, 0.5957], ["Ga", 0.4884, 0.4888, 0.5963], ["Ga", 0.6726, 0.8327, 0.5951], ["Ga", 0.5029, 0.9942, 0.5973], ["Ga", 0.6713, 0.3313, 0.5953], ["Ga", 0.8351, 0.6621, 0.5954], ["Ga", 0.8349, 0.1649, 0.5961], ["N", 0.1746, 0.6674, 0.5839], ["N", 0.3378, 0.9974, 0.582], ["N", 0.1707, 0.1648, 0.5835], ["N", 0.3286, 0.4967, 0.5834], ["N", 0.5039, 0.8292, 0.5831], ["N", 0.501, 0.3291, 0.5831], ["N", 0.6618, 0.658, 0.5841], ["N", 0.836, 0.9981, 0.5819], ["N", 0.6671, 0.163, 0.5833], ["N", 0.8361, 0.4971, 0.5822], ["N", 0.0014, 0.8326, 0.5828], ["N", 0.0014, 0.3337, 0.5827], ["Ga", 0.1686, 0.6668, 0.5421], ["Ga", 0.3343, 0.9998, 0.5411], ["Ga", 0.167, 0.1667, 0.5419], ["Ga", 0.3319, 0.5, 0.5419], ["Ga", 0.4998, 0.8324, 0.5418], ["Ga", 0.4999, 0.3327, 0.5414], ["Ga", 0.6656, 0.6654, 0.5417], ["Ga", 0.834, 0.0, 0.5411], ["Ga", 0.6666, 0.1656, 0.5416], ["Ga", 0.8342, 0.4996, 0.541], ["Ga", 0.0006, 0.8342, 0.5415], ["Ga", 0.0002, 0.3335, 0.5416], ["N", 0.0, 0.5, 0.5278], ["N", 0.1667, 0.8333, 0.5278], ["N", 0.0, 0.0, 0.5278], ["N", 0.1667, 0.3333, 0.5278], ["N", 0.3333, 0.6667, 0.5278], ["N", 0.3333, 0.1667, 0.5278], ["N", 0.5, 0.5, 0.5278], ["N", 0.6667, 0.8333, 0.5278], ["N", 0.5, 0.0, 0.5278], ["N", 0.6667, 0.3333, 0.5278], ["N", 0.8333, 0.6667, 0.5278], ["N", 0.8333, 0.1667, 0.5278], ["Ga", 0.0, 0.5, 0.4862], ["Ga", 0.1667, 0.8333, 0.4862], ["Ga", 0.0, 0.0, 0.4862], ["Ga", 0.1667, 0.3333, 0.4862], ["Ga", 0.3333, 0.6667, 0.4862], ["Ga", 0.3333, 0.1667, 0.4862], ["Ga", 0.5, 0.5, 0.4862], ["Ga", 0.6667, 0.8333, 0.4862], ["Ga", 0.5, 0.0, 0.4862], ["Ga", 0.6667, 0.3333, 0.4862], ["Ga", 0.8333, 0.6667, 0.4862], ["Ga", 0.8333, 0.1667, 0.4862], ["N", 0.1667, 0.6667, 0.4726], ["N", 0.3333, 1.0, 0.4726], ["N", 0.1667, 0.1667, 0.4726], ["N", 0.3333, 0.5, 0.4726], ["N", 0.5, 0.8333, 0.4726], ["N", 0.5, 0.3333, 0.4726], ["N", 0.6667, 0.6667, 0.4726], ["N", 0.8333, 1.0, 0.4726], ["N", 0.6667, 0.1667, 0.4726], ["N", 0.8333, 0.5, 0.4726], ["N", 0.0, 0.8333, 0.4726], ["N", 1.0, 0.3333, 0.4726], ["Ga", 0.1667, 0.6667, 0.431], ["Ga", 0.3333, 1.0, 0.431], ["Ga", 0.1667, 0.1667, 0.431], ["Ga", 0.3333, 0.5, 0.431], ["Ga", 0.5, 0.8333, 0.431], ["Ga", 0.5, 0.3333, 0.431], ["Ga", 0.6667, 0.6667, 0.431], ["Ga", 0.8333, 1.0, 0.431], ["Ga", 0.6667, 0.1667, 0.431], ["Ga", 0.8333, 0.5, 0.431], ["Ga", 0.0, 0.8333, 0.431], ["Ga", 1.0, 0.3333, 0.431], ["N", 0.0, 0.5, 0.4174], ["N", 0.1667, 0.8333, 0.4174], ["N", 0.0, 0.0, 0.4174], ["N", 0.1667, 0.3333, 0.4174], ["N", 0.3333, 0.6667, 0.4174], ["N", 0.3333, 0.1667, 0.4174], ["N", 0.5, 0.5, 0.4174], ["N", 0.6667, 0.8333, 0.4174], ["N", 0.5, 0.0, 0.4174], ["N", 0.6667, 0.3333, 0.4174], ["N", 0.8333, 0.6667, 0.4174], ["N", 0.8333, 0.1667, 0.4174], ["Ga", 0.0, 0.5, 0.3758], ["Ga", 0.1667, 0.8333, 0.3758], ["Ga", 0.0, 0.0, 0.3758], ["Ga", 0.1667, 0.3333, 0.3758], ["Ga", 0.3333, 0.6667, 0.3758], ["Ga", 0.3333, 0.1667, 0.3758], ["Ga", 0.5, 0.5, 0.3758], ["Ga", 0.6667, 0.8333, 0.3758], ["Ga", 0.5, 0.0, 0.3758], ["Ga", 0.6667, 0.3333, 0.3758], ["Ga", 0.8333, 0.6667, 0.3758], ["Ga", 0.8333, 0.1667, 0.3758], ["N", 0.1667, 0.6667, 0.3621], ["N", 0.3333, 1.0, 0.3621], ["N", 0.1667, 0.1667, 0.3621], ["N", 0.3333, 0.5, 0.3621], ["N", 0.5, 0.8333, 0.3621], ["N", 0.5, 0.3333, 0.3621], ["N", 0.6667, 0.6667, 0.3621], ["N", 0.8333, 1.0, 0.3621], ["N", 0.6667, 0.1667, 0.3621], ["N", 0.8333, 0.5, 0.3621], ["N", 0.0, 0.8333, 0.3621], ["N", 1.0, 0.3333, 0.3621], ["H", 0.3333, 1.0, 0.3405], ["H", 0.1667, 0.1667, 0.3405], ["H", 0.3333, 0.5, 0.3405], ["H", 0.5, 0.8333, 0.3405], ["H", 0.6667, 0.6667, 0.3405], ["H", 0.6667, 0.1667, 0.3405], ["H", 0.8333, 0.5, 0.3405], ["H", 0.0, 0.8333, 0.3405], ["H", 1.0, 0.3333, 0.3405], ["Ga", 1.0, 0.501, 0.0002], ["Ga", 0.161, 0.8346, 0.0005], ["Ga", 0.9956, 0.0053, 0.9987], ["Ga", 0.1769, 0.336, 0.9988], ["Ga", 0.3261, 0.6706, 0.9986], ["Ga", 0.3398, 0.1751, 0.0028], ["Ga", 0.4994, 0.5091, 0.0033], ["Ga", 0.6652, 0.8366, 0.0004], ["Ga", 0.5024, 0.002, 0.9986], ["Ga", 0.6571, 0.3285, 0.0002], ["Ga", 0.8293, 0.6669, 0.9985], ["Ga", 0.8337, 0.1712, 0.0012], ["N", 0.1628, 0.6709, 0.0149], ["N", 0.3342, 0.0034, 0.012], ["N", 0.1677, 0.1658, 0.0135], ["N", 0.3318, 0.5075, 0.0139], ["N", 0.4966, 0.8335, 0.0132], ["N", 0.4984, 0.3423, 0.0155], ["N", 0.6679, 0.6714, 0.0149], ["N", 0.8307, 0.0027, 0.0141], ["N", 0.6645, 0.1672, 0.0142], ["N", 0.8273, 0.4974, 0.0121], ["N", 0.9943, 0.8367, 0.0125], ["N", 0.008, 0.3366, 0.0128], ["Ga", 0.1667, 0.667, 0.0554], ["Ga", 0.3338, 0.9996, 0.0548], ["Ga", 0.1659, 0.1664, 0.0552], ["Ga", 0.3324, 0.5014, 0.0552], ["Ga", 0.4993, 0.8327, 0.0546], ["Ga", 0.5004, 0.3349, 0.0564], ["Ga", 0.6677, 0.6679, 0.0556], ["Ga", 0.8329, 1.0, 0.0552], ["Ga", 0.6662, 0.1662, 0.0553], ["Ga", 0.8324, 0.4999, 0.0544], ["Ga", 0.9986, 0.8338, 0.0544], ["Ga", 0.0019, 0.3342, 0.0546], ["N", 0.0, 0.5, 0.0688], ["N", 0.1667, 0.8333, 0.0688], ["N", 0.0, 0.0, 0.0688], ["N", 0.1667, 0.3333, 0.0688], ["N", 0.3333, 0.6667, 0.0688], ["N", 0.3333, 0.1667, 0.0688], ["N", 0.5, 0.5, 0.0688], ["N", 0.6667, 0.8333, 0.0688], ["N", 0.5, 0.0, 0.0688], ["N", 0.6667, 0.3333, 0.0688], ["N", 0.8333, 0.6667, 0.0688], ["N", 0.8333, 0.1667, 0.0688], ["Ga", 0.0, 0.5, 0.1105], ["Ga", 0.1667, 0.8333, 0.1105], ["Ga", 0.0, 0.0, 0.1105], ["Ga", 0.1667, 0.3333, 0.1105], ["Ga", 0.3333, 0.6667, 0.1105], ["Ga", 0.3333, 0.1667, 0.1105], ["Ga", 0.5, 0.5, 0.1105], ["Ga", 0.6667, 0.8333, 0.1105], ["Ga", 0.5, 0.0, 0.1105], ["Ga", 0.6667, 0.3333, 0.1105], ["Ga", 0.8333, 0.6667, 0.1105], ["Ga", 0.8333, 0.1667, 0.1105], ["N", 0.1667, 0.6667, 0.1241], ["N", 0.3333, 1.0, 0.1241], ["N", 0.1667, 0.1667, 0.1241], ["N", 0.3333, 0.5, 0.1241], ["N", 0.5, 0.8333, 0.1241], ["N", 0.5, 0.3333, 0.1241], ["N", 0.6667, 0.6667, 0.1241], ["N", 0.8333, 1.0, 0.1241], ["N", 0.6667, 0.1667, 0.1241], ["N", 0.8333, 0.5, 0.1241], ["N", 0.0, 0.8333, 0.1241], ["N", 1.0, 0.3333, 0.1241], ["Ga", 0.1667, 0.6667, 0.1657], ["Ga", 0.3333, 1.0, 0.1657], ["Ga", 0.1667, 0.1667, 0.1657], ["Ga", 0.3333, 0.5, 0.1657], ["Ga", 0.5, 0.8333, 0.1657], ["Ga", 0.5, 0.3333, 0.1657], ["Ga", 0.6667, 0.6667, 0.1657], ["Ga", 0.8333, 1.0, 0.1657], ["Ga", 0.6667, 0.1667, 0.1657], ["Ga", 0.8333, 0.5, 0.1657], ["Ga", 0.0, 0.8333, 0.1657], ["Ga", 1.0, 0.3333, 0.1657], ["N", 0.0, 0.5, 0.1793], ["N", 0.1667, 0.8333, 0.1793], ["N", 0.0, 0.0, 0.1793], ["N", 0.1667, 0.3333, 0.1793], ["N", 0.3333, 0.6667, 0.1793], ["N", 0.3333, 0.1667, 0.1793], ["N", 0.5, 0.5, 0.1793], ["N", 0.6667, 0.8333, 0.1793], ["N", 0.5, 0.0, 0.1793], ["N", 0.6667, 0.3333, 0.1793], ["N", 0.8333, 0.6667, 0.1793], ["N", 0.8333, 0.1667, 0.1793], ["Ga", 0.0, 0.5, 0.2209], ["Ga", 0.1667, 0.8333, 0.2209], ["Ga", 0.0, 0.0, 0.2209], ["Ga", 0.1667, 0.3333, 0.2209], ["Ga", 0.3333, 0.6667, 0.2209], ["Ga", 0.3333, 0.1667, 0.2209], ["Ga", 0.5, 0.5, 0.2209], ["Ga", 0.6667, 0.8333, 0.2209], ["Ga", 0.5, 0.0, 0.2209], ["Ga", 0.6667, 0.3333, 0.2209], ["Ga", 0.8333, 0.6667, 0.2209], ["Ga", 0.8333, 0.1667, 0.2209], ["N", 0.1667, 0.6667, 0.2345], ["N", 0.3333, 1.0, 0.2345], ["N", 0.1667, 0.1667, 0.2345], ["N", 0.3333, 0.5, 0.2345], ["N", 0.5, 0.8333, 0.2345], ["N", 0.5, 0.3333, 0.2345], ["N", 0.6667, 0.6667, 0.2345], ["N", 0.8333, 1.0, 0.2345], ["N", 0.6667, 0.1667, 0.2345], ["N", 0.8333, 0.5, 0.2345], ["N", 0.0, 0.8333, 0.2345], ["N", 1.0, 0.3333, 0.2345], ["H", 0.3333, 1.0, 0.2562], ["H", 0.1667, 0.1667, 0.2562], ["H", 0.3333, 0.5, 0.2562], ["H", 0.5, 0.8333, 0.2562], ["H", 0.6667, 0.6667, 0.2562], ["H", 0.6667, 0.1667, 0.2562], ["H", 0.8333, 0.5, 0.2562], ["H", 0.0, 0.8333, 0.2562], ["H", 1.0, 0.3333, 0.2562], ["N", 0.8446, 0.6737, 0.6349], ["O", 0.1932, 0.1612, 0.7781], ["O", 0.4873, 0.3568, 0.8654], ["O", 0.5365, 0.488, 0.726], ["O", 0.3657, 0.1372, 0.6364], ["O", 0.6836, 0.3604, 0.8365], ["O", 0.1373, 0.7345, 0.8324], ["O", 0.7186, 0.3968, 0.9286], ["O", 0.5223, 0.8085, 0.9016], ["Si", 0.4868, 0.6475, 0.8993], ["Nb", 0.9145, 0.1271, 0.9354], ["O", 0.1879, 0.8627, 0.6344], ["O", 0.1906, 0.2866, 0.8785], ["O", 0.1569, 0.5092, 0.8795], ["O", 0.1355, 0.8167, 0.9617], ["Nb", 0.7739, 0.2251, 0.8525], ["O", 0.2676, 0.3481, 0.8167], ["Nb", 0.3009, 0.2691, 0.85], ["Si", 0.9898, 0.1623, 0.6463], ["O", 0.8765, 0.738, 0.688], ["N", 0.4796, 0.9652, 0.6374], ["O", 0.4477, 0.8648, 0.7962], ["Nb", 0.7665, 0.9891, 0.8794], ["Si", 0.877, 0.6922, 0.7665], ["Nb", 0.5144, 0.3264, 0.6542], ["O", 0.5142, 0.5403, 0.9625], ["N", 0.2329, 0.4244, 0.7615], ["O", 0.245, 0.9357, 0.7855], ["O", 0.8511, 0.1593, 0.7383], ["Si", 0.3828, 0.4203, 0.9418], ["O", 0.9003, 0.6047, 0.7397], ["Nb", 0.1721, 0.0069, 0.7565], ["O", 0.492, 0.2756, 0.6904], ["O", 0.6011, 0.5287, 0.6661], ["Si", 0.8322, 0.473, 0.903], ["O", 0.9911, 0.8552, 0.7667], ["O", 0.1201, 0.7231, 0.6847], ["O", 0.4463, 0.3296, 0.928], ["Nb", 0.534, 0.3177, 0.7355], ["N", 0.3438, 0.5039, 0.9154], ["O", 0.7095, 0.9602, 0.7802], ["O", 0.4787, 0.6161, 0.865], ["Nb", 0.4106, 0.5538, 0.6665], ["O", 0.6949, 0.0063, 0.6847], ["O", 0.7213, 0.8348, 0.8549], ["Si", 0.6469, 0.4601, 0.856], ["O", 0.8617, 0.3551, 0.7679], ["O", 0.8324, 0.1851, 0.9631], ["O", 0.2413, 0.5876, 0.8177], ["Nb", 0.1406, 0.6796, 0.9407], ["O", 0.6147, 0.3657, 0.7731], ["Nb", 0.2518, 0.7776, 0.7972], ["O", 0.0108, 0.2243, 0.7928], ["O", 0.7223, 0.0517, 0.9172], ["Si", 0.1843, 0.2981, 0.7866], ["O", 0.6238, 0.6549, 0.9154], ["Si", 0.3384, 0.9773, 0.6477], ["O", 0.8632, 0.4767, 0.6858], ["Nb", 0.1105, 0.5584, 0.843], ["O", 0.0119, 0.5411, 0.6345], ["O", 0.0568, 0.3074, 0.9211], ["O", 0.9403, 0.423, 0.8283], ["O", 0.334, 0.7623, 0.7138], ["Si", 0.5567, 0.8164, 0.7847], ["O", 0.5106, 0.1362, 0.9162], ["Nb", 0.4946, 0.9568, 0.9218], ["O", 0.6692, 0.8177, 0.9616], ["O", 0.0097, 0.5254, 0.9623], ["N", 0.8859, 0.1463, 0.8567], ["O", 0.262, 0.3307, 0.9645], ["Nb", 0.773, 0.4126, 0.798], ["O", 0.0603, 0.4653, 0.7235], ["Nb", 0.9027, 0.0571, 0.7143], ["O", 0.9877, 0.597, 0.9112], ["O", 0.6943, 0.8448, 0.6358], ["O", 0.6901, 0.2972, 0.7247], ["O", 0.3704, 0.1603, 0.742], ["O", 0.5618, 0.7215, 0.8103], ["O", 0.1953, 0.666, 0.766], ["O", 0.7772, 0.8683, 0.7195], ["Nb", 0.8327, 0.1616, 0.7797], ["O", 0.413, 0.4114, 0.6341], ["Nb", 0.7491, 0.7209, 0.6627], ["O", 0.8363, 0.3489, 0.8849], ["Nb", 0.8831, 0.4408, 0.7258], ["N", 0.8719, 0.5985, 0.795], ["O", 0.9838, 0.1564, 0.6808], ["Nb", 0.9657, 0.6291, 0.6618], ["N", 0.4945, 0.7176, 0.7539], ["O", 0.5009, 0.9635, 0.9602], ["O", 0.3055, 0.8331, 0.9167], ["O", 0.629, 0.0618, 0.868], ["Nb", 0.575, 0.8814, 0.6607], ["Nb", 0.2557, 0.5625, 0.7374], ["O", 0.2842, 0.6634, 0.9606], ["O", 0.6635, 0.3359, 0.6351], ["Si", 0.6649, 0.6805, 0.9489], ["Si", 0.2521, 0.8382, 0.7037], ["O", 0.5443, 0.2436, 0.9686], ["O", 0.728, 0.6817, 0.7602], ["N", 0.5687, 0.7206, 0.685], ["N", 0.3817, 0.6576, 0.6399], ["O", 0.9955, 0.0238, 0.6356], ["O", 0.8503, 0.1591, 0.6342], ["O", 0.1286, 0.3052, 0.6361], ["O", 0.6561, 0.581, 0.8353], ["O", 0.3377, 0.9698, 0.6818], ["O", 0.7585, 0.5326, 0.8812], ["O", 0.7909, 0.6611, 0.9601], ["Si", 0.6032, 0.6908, 0.8409], ["Si", 0.558, 0.277, 0.9346], ["O", 0.243, 0.0966, 0.8446], ["O", 0.9068, 0.0032, 0.9044], ["O", 0.1913, 0.8959, 0.7278], ["O", 0.3039, 0.5053, 0.7002], ["Si", 0.1821, 0.401, 0.8986], ["Nb", 0.6137, 0.6885, 0.731], ["O", 0.7322, 0.1891, 0.8088], ["O", 0.0565, 0.0651, 0.7298], ["O", 0.9902, 0.0557, 0.9614]]}, "definitions": "The barrier for holes is the channel's valence edge less the insulator's, and that for electrons is the insulator's conduction edge less the channel's. By our own rule, the glass's valence edge passes over one filled level for every 20 anions, which in oxides usually puts it 0.2 to 0.7 eV under the highest, and with nitrogen can put it further. Its conduction edge passes over up to as many empty levels that are spread over fewer than ten atoms.", "run_times": ["r²SCAN and HSE06 on the channel's crystal (4 atoms): 11 s on 16 vCPUs (Intel Xeon).", "melt, quench and vibrations of the glass with PET-MAD, 6 runs (102 atoms): 2,163 to 2,194 s each on 4 vCPUs (AMD EPYC).", "r²SCAN relaxation of the glass in the DFT code, 6 runs (102 atoms): 288 to 821 s each on 16 vCPUs (Intel Xeon).", "levels of the glass in the DFT code, once with HSE06 and twice with dielectric-dependent PBE0, 6 runs (102 atoms): 334 to 805 s each on 16 vCPUs (Intel Xeon).", "melt and quench of the insulator on the channel with PET-MAD, 10 runs (288 atoms): 973 to 1,496 s each on 16 vCPUs (AMD EPYC, Intel Xeon).", "r²SCAN relaxation of the stack in the DFT code, 10 runs (378 atoms): 355 to 1,874 s each on 16 vCPUs (Intel Xeon)."]}